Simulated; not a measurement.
{"title": "AsH₂C(CH₃)₃(g) → AsHC(CH₃)₃* + H*, at the two atoms of one dimer (bare Ge and bare Sn) on Ge(001)-2×1", "sort": "dissociative adsorption", "process": "epitaxy on Ge from the vapour, or its doping, pretreatment or contamination", "equation": "AsH₂C(CH₃)₃(g) → AsHC(CH₃)₃* + H*", "surface": "Ge(001)-2×1: rows of dimers, eight to a cell. It is clean. The site is the two atoms of one dimer (Ge and Sn), which are bare. In the equation, * marks a group on the surface.", "molecules": ["tert-butylarsine"], "series": [{"series": "dissociative adsorption, as the site's atoms change (reaction: AsH₂C(CH₃)₃(g) → AsHC(CH₃)₃* + H*; crystal: Ge; face: (001)-2×1; cover of the other sites: none; site: the two atoms of one dimer)", "what_changes": "the site's atoms", "here": "at the two atoms of one dimer (bare Ge and bare Sn)"}, {"series": "dissociative adsorption, as the reaction changes (crystal: Ge; face: (001)-2×1; cover of the other sites: none; at the two atoms of one dimer (bare Ge and bare Sn))", "what_changes": "the reaction", "here": "AsH₂C(CH₃)₃(g) → AsHC(CH₃)₃* + H*"}, {"series": "dissociative adsorption, as the cover of the other sites changes (reaction: AsH₂C(CH₃)₃(g) → AsHC(CH₃)₃* + H*; crystal: Ge; face: (001)-2×1; at the two atoms of one dimer (bare Ge and bare Sn))", "what_changes": "the cover of the other sites", "here": "none"}, {"series": "dissociative adsorption, as the site changes (reaction: AsH₂C(CH₃)₃(g) → AsHC(CH₃)₃* + H*; crystal: Ge; face: (001)-2×1; cover of the other sites: none; site's atoms: Ge and Sn)", "what_changes": "the site", "here": "at the two atoms of one dimer (bare Ge and bare Sn)"}], "method": {"slab": "The slab has 7 atomic layers, and was built at the bulk's r²SCAN+rVV10 lattice constants. Its lowest two layers are held, as is the underside's ending of H. The top's reconstruction and cover were chosen, and weren't tested against others. For this record DFT relaxed all but the 64 held atoms of the slab's 144 (SnGe₁₁₁H₃₂), in a periodic cell of 16.00 by 16.00 Å at 90° (2.56 nm²) that is 27.5 Å high.", "dft": "Plane-wave PAW DFT in our DFT code, with a cutoff of 510 eV (around which the plane waves fade out), the single k-point (0.25, 0.25), Gaussian smearing of 0.02 eV and a dipole correction. Each gas is one molecule in a box, at the same cutoff. Structures were converged on r²SCAN+rVV10's own forces, to 0.03 eV/Å unless a doubt says otherwise, by our optimiser, in which a learned potential only chooses the next point. Each energy is then a single point with a search for lower electronic states, magnetic ones included. The values in HSE06-D3(BJ), rev-vdW-DF2 and RPBE are such single points on r²SCAN+rVV10's structures, and not those methods' own minima or saddles. RPBE has no dispersion term, so can put a state that dispersion binds, as it does a large adsorbed molecule, far too high.", "search": "Paths were searched with the potential PET-MAD (PET-MAD-S 1.6, learned from r²SCAN without spin), with D3(BJ) added. From 2 choices of reacting atoms it relaxed 224 poses with the bonds half made, tried to climb from 32 of them to saddles, and drove the bonds from 20 other starts, and found 50 paths, repeats included. The choices were of these sorts: AsHC(CH₃)₃ goes to the Ge atom and H to the Sn atom; AsHC(CH₃)₃ goes to the Sn atom and H to the Ge atom. Some of those tries were on this slab with its other bare atoms of group IV capped by H, since the potential can let them catch the fragments. A saddle from there was only a first guess on the bare slab. 4 of the lowest paths were then tried in DFT. The record gives one that runs downhill from the gas if there is one, and otherwise the lowest, preferring those without side reactions. Each saddle has a negative curvature in DFT, and was followed down on both sides. A lower path, or another reaction altogether, may exist. Any barrier between the gas and the path's start wasn't searched for in DFT.", "zero_point_terms": "They are harmonic, from the vibrations of 10 atoms at and around the reacting bonds, with all the others held. Each is for r²SCAN+rVV10's own states, and needn't suit a method whose value is between others. None is given for a value whose free molecule isn't wholly among those atoms.", "warnings": "The optimiser's points go through the program's interface for dynamics, which can warn of a trajectory's energy whenever the search jumps to an unrelated structure. A real change of electronic state at a given structure shows against its single point, and is then listed as a doubt."}, "known_errors": ["This sort of step missed our check against measurements. Against 3 measured activation energies of hydrides' and HCl's sticking on Si(001) and Ge(001), with zero-point terms added and the lowest of our mechanisms for each, r²SCAN+rVV10 was off by 0.33 eV on average (98% of their mean size), and too low in each. On the same structures the error was 0.26 eV (77%) in HSE06-D3(BJ), 0.21 eV (62%) in rev-vdW-DF2, 0.19 eV (57%) in RPBE. An apparent activation energy of sticking is only a rough measure of the saddle's energy from the gas.", "In 94 random steps of this kind, a second search with two to four times the tries found a path more than 0.1 eV lower, or one with no barrier, in 6, where barriers averaged 1.0 eV. Six slower ones hadn't ended, and neither search can find a mechanism that wasn't among its routes.", "On our structures, mostly of non-metals, VASP's single points repeated 133 of r²SCAN+rVV10's barriers to 0.008 eV on average (1% of their mean size), and 159 reaction energies to 0.012 eV (1%). A finer k-mesh moved such values by under 0.01 eV on average (under 1%), and by 0.17 eV at most.", "Energies are electronic ones, extrapolated to no smearing, with no zero-point, thermal or entropy terms and no spin–orbit coupling. They hold for this slab and coverage, and the slab's size wasn't varied for this case."], "reacting_bonds": {"site_and_mechanism": "AsHC(CH₃)₃ goes to the Ge atom and H to the Sn atom", "bonds_to_form": ["As145–Ge11", "H159–Sn12"], "bonds_to_break": ["As145–H159"]}, "outcome": "One saddle was found on the path.", "values": [{"quantity": "barrier", "definition": "The energy of the saddle less that of the adsorbed complex. The path itself starts 0.14 eV above the latter, and no barrier between those two was calculated.", "eV": {"r²SCAN+rVV10": 0.9, "HSE06-D3(BJ)": 1.07, "rev-vdW-DF2": 0.9, "RPBE": 0.89}, "agreement": "The slab's 3 methods with dispersion span 0.17 eV, or 19% of r²SCAN+rVV10's value.", "zero_point_term_to_add_eV": {"r²SCAN+rVV10": -0.09}}, {"quantity": "saddle's energy from the gas", "definition": "The energy of the saddle less that of the reactants apart. It's negative where the saddle lies below the gas's level.", "eV": {"r²SCAN+rVV10": -0.46, "HSE06-D3(BJ)": -0.5, "rev-vdW-DF2": -0.18, "RPBE": 0.59}, "agreement": "The slab's 3 methods with dispersion agree on the sign, and span 0.32 eV, or 70% of r²SCAN+rVV10's value. RPBE, without dispersion, has the opposite sign to r²SCAN+rVV10."}, {"quantity": "reverse barrier", "definition": "The energy of the saddle less that of the path's end.", "eV": {"r²SCAN+rVV10": 1.02, "HSE06-D3(BJ)": 1.12, "rev-vdW-DF2": 0.91, "RPBE": 0.83}, "agreement": "The slab's 3 methods with dispersion span 0.21 eV, or 21% of r²SCAN+rVV10's value.", "zero_point_term_to_add_eV": {"r²SCAN+rVV10": -0.05}}, {"quantity": "adsorption energy", "definition": "The energy of the adsorbed complex less that of the reactants apart. It's negative where the gas binds. In that state Ge11–As145 formed already, though none of the step's bonds has parted. Only places near the reacting sites were searched.", "eV": {"r²SCAN+rVV10": -1.36, "HSE06-D3(BJ)": -1.57, "rev-vdW-DF2": -1.07, "RPBE": -0.29}, "agreement": "The slab's 3 methods with dispersion agree on the sign, and span 0.50 eV, or 37% of r²SCAN+rVV10's value. RPBE, without dispersion, has the same sign as r²SCAN+rVV10."}, {"quantity": "reaction energy", "definition": "The energy of the path's end less that of the reactants apart. It's negative where the step releases energy. The product is the minimum in which this path ends, and may not be the lowest.", "eV": {"r²SCAN+rVV10": -1.49, "HSE06-D3(BJ)": -1.62, "rev-vdW-DF2": -1.09, "RPBE": -0.23}, "agreement": "The slab's 3 methods with dispersion agree on the sign, and span 0.53 eV, or 36% of r²SCAN+rVV10's value. RPBE, without dispersion, has the same sign as r²SCAN+rVV10."}, {"quantity": "reaction energy to the lowest product found", "definition": "The same equation's energy, to the lowest product of a separate search over sites and conformers, which a learned potential proposed and DFT relaxed. No path to that product was calculated. This case's series take this value. Its route or site, before it relaxed: AsHC(CH₃)₃ goes to the Sn atom and H to the Ge atom. In it Ge11 is bonded to H159, Ge23, Ge27 and Sn12; Sn12 is bonded to As145, Ge28, Ge24 and Ge11; As145 is bonded to H160, C146 and Sn12; H159 is bonded to Ge11.", "eV": {"r²SCAN+rVV10": -1.79, "HSE06-D3(BJ)": -1.91, "rev-vdW-DF2": -1.38, "RPBE": -0.53}, "agreement": "The slab's 3 methods with dispersion agree on the sign, and span 0.53 eV, or 30% of r²SCAN+rVV10's value. RPBE, without dispersion, has the same sign as r²SCAN+rVV10."}], "rate_constants": {"about": "log₁₀ of rates in s⁻¹ over one saddle at one site, by harmonic transition-state theory. Each takes its method's energies, and r²SCAN+rVV10's quantum vibrations of the atoms that the zero-point terms cover, with those under 50 cm⁻¹ raised to that. The spread is that of the methods with dispersion. It isn't the whole error, since tunnelling, other paths, anharmonic motion and the other atoms' entropy are left out. None is given where a barrier is too low for the theory, or from a molecule that the method binds by under 3kT. They haven't been checked against measurements, and aren't rates of growth or etching.", "tables": [{"of": "From the adsorbed complex over the saddle. The molecule can desorb instead, so this doesn't rank gases by how readily they react.", "rates": [{"celsius": 300, "log10_per_second": {"r²SCAN+rVV10": 5.4, "HSE06-D3(BJ)": 3.9, "rev-vdW-DF2": 5.4, "RPBE": 5.5}, "spread_in_decades": 1.5}, {"celsius": 400, "log10_per_second": {"r²SCAN+rVV10": 6.4, "HSE06-D3(BJ)": 5.2, "rev-vdW-DF2": 6.5, "RPBE": 6.6}, "spread_in_decades": 1.3}, {"celsius": 500, "log10_per_second": {"r²SCAN+rVV10": 7.3, "HSE06-D3(BJ)": 6.2, "rev-vdW-DF2": 7.3, "RPBE": 7.4}, "spread_in_decades": 1.1}]}, {"of": "Backwards from the path's end over the saddle.", "rates": [{"celsius": 300, "log10_per_second": {"r²SCAN+rVV10": 4.2, "HSE06-D3(BJ)": 3.4, "rev-vdW-DF2": 5.2, "RPBE": 6.0}, "spread_in_decades": 1.8}, {"celsius": 400, "log10_per_second": {"r²SCAN+rVV10": 5.5, "HSE06-D3(BJ)": 4.8, "rev-vdW-DF2": 6.4, "RPBE": 7.0}, "spread_in_decades": 1.6}, {"celsius": 500, "log10_per_second": {"r²SCAN+rVV10": 6.5, "HSE06-D3(BJ)": 5.9, "rev-vdW-DF2": 7.2, "RPBE": 7.8}, "spread_in_decades": 1.3}]}]}, "states": {"about": "All of these are r²SCAN+rVV10's, unless a key names another method. An atom's number is its place in the cell, and a bonded neighbour is any atom within about 1.3 times the sum of the covalent radii, which at a saddle can be a mere contact. Energies count from the surface before the step, with any arriving gas far away. An imaginary wavenumber is from DFT's curvature along a direction that the optimiser's model gave, so its size is a lower limit. Stiff vibrations are the harmonic ones above 1300 cm⁻¹, of the atoms around the reacting bonds alone. Bader's charges are left out where their basins were doubtful, and on a slab with covalent bonds between like atoms, where their signs can mislead. Löwdin's are on another scale, and are too positive by the electrons that their orbitals miss, as their mean shows. A slab's gap and edges are those of the whole thin slab at its k-points, surface states and underside included, so they aren't the material's own. Those points omit Γ, so they can overstate even the slab's gap, and serve only to compare states. Where a molecule has no bound empty level, its LUMO is a state of its box. The dipole is the whole cell's, and is positive where its positive end is on top.", "in_order": [{"state": "the surface before the step", "is": "a minimum", "bonded_neighbours_Å": {"Ge11": "Ge27 2.43, Ge23 2.43, Sn12 2.74", "Sn12": "Ge24 2.72, Ge28 2.72, Ge11 2.74"}, "loewdin_charges_e": {"Ge11": 0.14, "Sn12": 0.09, "mean of all atoms": 0.03}, "gap_eV": {"r²SCAN+rVV10": 0.74, "HSE06-D3(BJ)": 1.09}, "band_edges_from_the_vacuum_eV": {"r²SCAN+rVV10": {"highest_filled": -5.12, "lowest_empty": -4.38}, "HSE06-D3(BJ)": {"highest_filled": -5.21, "lowest_empty": -4.12}}, "dipole_e_Å": -0.07}, {"state": "the arriving gas", "is": "a molecule of AsC₄H₁₁", "lengths_Å": {"As145–H159": 1.52}, "stiff_vibrations_per_cm": [2159, 2173], "bonded_neighbours_Å": {"As145": "H160 1.52, H159 1.52, C146 2.01", "H159": "As145 1.52"}, "loewdin_charges_e": {"As145": 0.2, "H159": 0.0, "mean of all atoms": 0.03}, "homo_lumo_gap_eV": {"r²SCAN+rVV10": 5.76, "HSE06-D3(BJ)": 5.99}}, {"state": "the adsorbed complex", "is": "a minimum off the path, the lowest that was found with the gas whole, which may lie at another site", "energy_eV": -1.36, "lengths_Å": {"As145–H159": 1.51, "As145–Ge11": 2.49, "H160–Ge10": 2.78}, "stiff_vibrations_per_cm": [2137, 2230], "bonded_neighbours_Å": {"Ge10": "Ge9 2.52, Ge22 2.52, Ge26 2.53", "Ge11": "Ge27 2.47, Ge23 2.47, As145 2.49, Sn12 2.78", "As145": "H159 1.51, H160 1.51, C146 1.99, Ge11 2.49", "H159": "As145 1.51", "H160": "As145 1.51"}, "loewdin_charges_e": {"Ge10": -0.17, "Ge11": -0.03, "As145": 0.52, "H159": 0.04, "H160": 0.03, "mean of all atoms": 0.03}, "gap_eV": {"r²SCAN+rVV10": 0.71, "HSE06-D3(BJ)": 1.06}, "dipole_e_Å": 0.64}, {"state": "the path's start", "is": "a minimum", "energy_eV": -1.22, "lengths_Å": {"As145–Ge11": 2.5, "H159–Sn12": 3.64, "As145–H159": 1.5}}, {"state": "the saddle", "is": "a saddle", "energy_eV": -0.46, "lengths_Å": {"As145–Ge11": 2.45, "H159–Sn12": 2.08, "As145–H159": 1.76}, "angles_deg": {"H159–As145–Ge11": 86, "As145–H159–Sn12": 119}, "imaginary_wavenumber_per_cm": 592, "stiff_vibrations_per_cm": [2183], "bonded_neighbours_Å": {"Ge11": "Ge23 2.44, Ge27 2.45, As145 2.45, Sn12 2.71", "Sn12": "H159 2.08, Ge28 2.66, Ge24 2.67, Ge11 2.71", "As145": "H160 1.51, H159 1.76, C146 2.04, Ge11 2.45", "H159": "As145 1.76, Sn12 2.08"}, "loewdin_charges_e": {"Ge11": -0.06, "Sn12": 0.13, "As145": 0.31, "H159": 0.01, "mean of all atoms": 0.03}, "gap_eV": {"r²SCAN+rVV10": 0.7, "HSE06-D3(BJ)": 1.04}, "dipole_e_Å": 0.45}, {"state": "the path's end", "is": "a minimum", "energy_eV": -1.49, "lengths_Å": {"As145–Ge11": 2.45, "H159–Sn12": 1.72, "As145–H159": 3.57}, "stiff_vibrations_per_cm": [1847, 2127], "bonded_neighbours_Å": {"Ge11": "As145 2.45, Ge27 2.47, Ge23 2.48, Sn12 2.67", "Sn12": "H159 1.72, Ge28 2.61, Ge24 2.61, Ge11 2.67", "As145": "H160 1.53, C146 2.01, Ge11 2.45", "H159": "Sn12 1.72"}, "loewdin_charges_e": {"Ge11": -0.03, "Sn12": 0.35, "As145": 0.17, "H159": -0.08, "mean of all atoms": 0.03}, "gap_eV": {"r²SCAN+rVV10": 0.74, "HSE06-D3(BJ)": 1.1}, "dipole_e_Å": 0.09}]}, "structures": {"about": "Positions in Å of the reacting groups and the atoms that hold them, with the vacuum along +z. The slab is periodic in its plane, so two bonded atoms may be printed a cell apart. The minima and saddles are r²SCAN+rVV10's.", "the path's start": "Ge11 8.83 8.00 15.18; Sn12 11.50 8.00 15.94; Ge23 8.10 5.88 14.13; Ge24 11.92 6.07 14.10; Ge27 8.10 10.12 14.14; Ge28 11.92 9.93 14.10; As145 8.22 7.96 17.61; C146 6.45 7.96 18.51; C147 5.74 6.69 18.04; H148 4.73 6.67 18.45; H149 5.64 6.66 16.95; H150 6.26 5.80 18.37; C151 6.67 7.94 20.01; H152 5.70 7.94 20.51; H153 7.21 7.05 20.34; H154 7.22 8.82 20.36; C155 5.75 9.24 18.07; H156 4.73 9.26 18.48; H157 6.28 10.12 18.42; H158 5.65 9.30 16.98; H159 8.94 9.09 18.30; H160 8.92 6.80 18.26", "the saddle": "Ge11 8.66 7.99 15.18; Sn12 11.32 8.02 15.72; Ge23 8.08 5.86 14.13; Ge24 11.93 6.00 14.10; Ge27 8.09 10.13 14.13; Ge28 11.92 10.02 14.07; As145 8.62 8.04 17.64; C146 6.84 8.26 18.62; C147 6.03 7.01 18.30; H148 5.04 7.11 18.75; H149 5.90 6.87 17.23; H150 6.50 6.11 18.71; C151 7.13 8.39 20.10; H152 6.18 8.49 20.65; H153 7.65 7.51 20.49; H154 7.73 9.28 20.32; C155 6.19 9.52 18.06; H156 5.21 9.66 18.54; H157 6.79 10.41 18.23; H158 6.01 9.43 16.98; H159 10.35 8.34 17.54; H160 8.85 6.56 17.88", "the path's end": "Ge11 8.57 8.00 15.42; Sn12 11.24 8.00 15.48; Ge23 8.10 5.91 14.17; Ge24 11.94 5.94 14.04; Ge27 8.11 10.09 14.17; Ge28 11.94 10.07 14.04; As145 8.47 8.21 17.86; C146 6.53 7.94 18.33; C147 5.95 6.69 17.69; H148 4.90 6.58 17.97; H149 6.00 6.74 16.60; H150 6.49 5.79 18.01; C151 6.48 7.82 19.85; H152 5.44 7.72 20.18; H153 7.03 6.94 20.21; H154 6.91 8.70 20.34; C155 5.81 9.21 17.88; H156 4.75 9.16 18.15; H157 6.24 10.10 18.35; H158 5.87 9.34 16.80; H159 11.93 8.00 17.06; H160 8.88 6.75 18.03"}, "run_times": ["relaxations with the learned potential PET-MAD and D3(BJ) (144 atoms): 32 s on 8 vCPUs (AMD EPYC).", "r²SCAN+rVV10 relaxation in our DFT code, with the learned potential PET-MAD choosing the steps, 9 runs (144 to 160 atoms): 85 to 530 s each on 16 vCPUs (AMD EPYC, Intel Xeon).", "r²SCAN+rVV10 single point in our DFT code, with a search for lower electronic states, 12 runs (144 to 160 atoms): 162 to 648 s each on 16 vCPUs (AMD EPYC, AMD EPYC 9755, Intel Xeon).", "search for the step's paths with the learned potential PET-MAD and D3(BJ), 2 runs (160 to 174 atoms): 2,148 to 3,022 s each on 16 vCPUs (AMD EPYC, Intel Xeon).", "r²SCAN+rVV10 relaxation of a molecule in our DFT code, with the learned potential PET-MAD choosing the steps (16 atoms): 36 s on 8 vCPUs (AMD EPYC).", "r²SCAN+rVV10 single point of a molecule in our DFT code, with a search for lower electronic states (16 atoms): 24 s on 8 vCPUs (AMD EPYC).", "r²SCAN+rVV10 search for saddles and their ends in our DFT code, with the learned potential PET-MAD choosing the steps (160 atoms): 4,448 s on 16 vCPUs (Intel Xeon).", "search for the lowest product with the learned potential PET-MAD and D3(BJ) (160 atoms): 395 s on 16 vCPUs (Intel Xeon).", "rev-vdW-DF2 single point in our DFT code, with a search for lower electronic states, 2 runs (144 to 160 atoms): 146 to 252 s each on 16 vCPUs (AMD EPYC).", "RPBE single point in our DFT code, with a search for lower electronic states, 2 runs (144 to 160 atoms): 154 to 358 s each on 16 vCPUs (AMD EPYC, AMD EPYC 9755).", "HSE06-D3(BJ) single point in our DFT code, with a search for lower electronic states (160 atoms): 53 s on one H100.", "rev-vdW-DF2 single point of a molecule in our DFT code, with a search for lower electronic states (16 atoms): 18 s on 8 vCPUs (AMD EPYC).", "RPBE single point of a molecule in our DFT code, with a search for lower electronic states (16 atoms): 15 s on 8 vCPUs (AMD EPYC).", "HSE06-D3(BJ) single point of a molecule in our DFT code, with a search for lower electronic states (16 atoms): 27 s on 8 vCPUs (AMD EPYC).", "HSE06-D3(BJ) single point in our DFT code, with a search for lower electronic states (144 atoms): 35 s on one H200.", "rev-vdW-DF2 single points on 3 structures in our DFT code, with a search for lower electronic states (160 atoms): 1,223 s on 16 vCPUs (AMD EPYC 9755).", "RPBE single points on 3 structures in our DFT code, with a search for lower electronic states (160 atoms): 1,516 s on 16 vCPUs (Intel Xeon).", "HSE06-D3(BJ) single points on 3 structures in our DFT code, with a search for lower electronic states (160 atoms): 133 s on one H100.", "r²SCAN+rVV10 force constants by finite differences in our DFT code, 4 runs (144 to 160 atoms): 894 to 2,205 s each on 16 vCPUs (AMD EPYC).", "r²SCAN+rVV10 force constants by finite differences in our DFT code (16 atoms): 74 s on 8 vCPUs (AMD EPYC)."]}